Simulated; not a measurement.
{"formula": "Rb3NdDy2S6", "space_group": "C2/m", "property": "relaxed structure and formation energy", "method": {"name": "r²SCAN+rVV10", "program": "our DFT code"}, "notes": ["A learned potential took the relaxation's first steps, and DFT finished it. No distortion of lower symmetry was looked for, except any that an order of spins or orbitals brings, so the crystal may be unstable against one.", "The hull is built from a list of measured and predicted phases of these elements, in the same method. Most of those were relaxed by a learned potential and then loosely by DFT, which in a few left the potential's cell as it was.", "A label such as Rb1 counts that element's sites, in the structure's order.", "The formation energy is relative to bcc Rb, double hcp Nd, hcp Dy (taken without spin, though weak 5d moments would lower that metal by about 20 meV per atom in r²SCAN with 4f frozen) and orthorhombic S₈.", "Our list of phases has no other structure of this formula, so none was compared.", "Nd and Dy are calculated as trivalent, with their 4f electrons held in the core, so those moments and levels are left out. Their PAW files are pslibrary's, regenerated with an added f projector that was set by agreement with VASP.", "Holding 4f in the core leaves false steps in formation energy from one lanthanide to the next. The energy above the hull mostly cancels these steps. A frozen 4f shell overstates the lanthanides' contraction. In our r²SCAN tests against measured cells, insulators' volumes were typically 2% too large with Pr or Nd and 1 to 2% too small with Dy to Tm, against 0.5% too large with Y, La or Lu.", "The gap in r²SCAN+rVV10 is usually too narrow, but the 4f levels that are left out, above all Pr's and Tb's, can really lie inside a wide gap, and make the real one narrower still."], "structure": {"cell": {"a": 7.084, "b": 12.269, "c": 7.976, "beta": 107.23}, "sites": [["Rb", "2a", 0, 0, 0], ["Rb", "4g", 0, 0.335, 0], ["Nd", "2d", 0, 0.5, 0.5], ["Dy", "4h", 0, 0.1668, 0.5], ["S", "4i", 0.2229, 0, 0.6954], ["S", "8j", 0.2365, 0.3289, 0.6959]], "relaxed_in": "r²SCAN+rVV10", "before_relaxation": {"source": "a calculated one from the Alexandria database", "space_group": "C2/m", "cell": {"a": 7.151, "b": 12.386, "c": 8.063, "beta": 107.2}, "sites": [["Rb", "2a", 0, 0, 0], ["Rb", "4g", 0, 0.3343, 0], ["Nd", "2d", 0, 0.5, 0.5], ["Dy", "4h", 0, 0.1667, 0.5], ["S", "4i", 0.2228, 0, 0.6934], ["S", "8j", 0.2354, 0.3292, 0.6936]]}}, "values": {"formation_energy_eV_per_atom": -2.162, "energy_above_hull_meV_per_atom": 3, "band_gap_eV": 2.57, "gap_is_direct": false, "least_direct_gap_eV": 2.9, "density_g_per_cm3": 4.61, "volume_Å3_per_atom": 27.58, "magnetic_order_without_4f_moments": "none", "dimensions_of_bonding": 3, "is_polar": false, "nearest_neighbours_Å": {"Dy–S": 2.77, "Nd–S": 2.84, "Rb–S": 3.27}, "neighbours": {"Rb1": "6 S (2 at 3.27 and 4 at 3.33 Å) [RbS₆ octahedron, angles 75 to 105°]", "Rb2": "6 S (2 at 3.28, 2 at 3.32 and 2 at 3.33 Å) [RbS₆ octahedron, angles 75 to 105°]", "Nd": "6 S (2 at 2.84 and 4 at 2.85 Å) [NdS₆ octahedron, angles 85 to 95°]", "Dy": "6 S at 2.77 Å [DyS₆ octahedron, angles 85 to 94°]", "S1": "2 Dy at 2.77 Å, 1 Nd at 2.84 Å and 3 Rb (1 at 3.27 and 2 at 3.32 Å)", "S2": "2 Dy at 2.77 Å, 1 Nd at 2.85 Å and 3 Rb (1 at 3.28 and 2 at 3.33 Å)"}, "lowest_mixture_of_other_formulas": [{"formula": "RbDyS2", "space_group": "R-3m", "share_of_atoms": 0.667, "formation_energy_eV_per_atom": -2.182, "structure_is_from": "the Materials Project"}, {"formula": "RbNdS2", "space_group": "R-3m", "share_of_atoms": 0.333, "formation_energy_eV_per_atom": -2.133, "structure_is_from": "the Materials Project"}], "energy_above_that_mixture_meV_per_atom": 3}, "notes_on_the_results": {"notes": ["Through its 6 S, Nd shares edges with 6 Dy. Through its 6 S, Dy shares edges with 3 Nd and 3 Dy. That count leaves out Rb.", "No moments survive from a start with parallel spins.", "The band gap is indirect, from Γ to the zone-boundary point k = (0, 1, 0). The least direct gap lies at a point near k = (0.5, 0.36, −0.47). Here k is in the reciprocal axes of the conventional cell."], "on_the_method": {"known_error": "On compounds with a large volume per atom in our tests, it missed measured formation enthalpies by 0.06 eV per atom and volumes by 1.7% on average. Its competing phases and elements may have used any of our builds. Put on one zero, their energies agreed within 0.13 meV per atom in nine of ten, but about one magnetic run in fifty ended in another state."}}, "run_times": {"relaxation_and_ground_state": ["The learned potential PET-OMat, first guess at the structure, which DFT may not use (12 atoms): 11 s on 4 vCPUs (AMD EPYC).", "Our DFT code, r²SCAN+rVV10 single point (12 atoms, 30 k-points, spin-polarised): 41 s on 4 vCPUs (Intel Xeon).", "Our DFT code, r²SCAN+rVV10 single point (12 atoms, 108 k-points): 4 s on 16 vCPUs (AMD EPYC).", "Our DFT code, r²SCAN+rVV10 relaxation (12 atoms, 30 k-points, 4 steps): 6 s on 16 vCPUs (Intel Xeon).", "Our DFT code, r²SCAN+rVV10 single point with band energies, 3 runs (12 atoms, 30 k-points): from 9 s (bands at 47 k-points) to 14 s (bands at 45 k-points) on 16 vCPUs (Intel Xeon), summing to 35 s.", "Together these used 15 vCPU-minutes."]}}